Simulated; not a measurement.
{"formula": "LaRh2As2", "space_group": "C2/m", "property": "plasma frequency and Fermi velocity", "method": {"name": "r²SCAN", "program": "The DFT code and BoltzTraP2 26.3.1", "known_error": "In our tests on 28 metals, its plasma frequencies missed the measured ones by 13% in the median and were mostly too high, most of all in the magnets Fe and FeSn, at 1.7 and 2.6 times the measured."}, "notes": ["BoltzTraP2 interpolated the bands from 1614 irreducible k-points. The sums over the Fermi surface are at 300 K, without spin–orbit coupling. The plasma frequency is Drude's, unscreened. All electrons are taken to have one mean free path λ, which isn't calculated. Correlations that make electrons heavier are left out."], "caution": "The crystal's structure or ground state is in some doubt; see the notes after the results.", "values": {"plasma_frequency_eV": 3.81, "rms_fermi_velocity_1e5_m_per_s": 5.03, "resistivity_times_mean_free_path_1e-16_ohm_m2": 17.9, "lowest_plasma_frequency_eV": 3.4, "highest_plasma_frequency_eV": 4.43, "resistivity_times_mean_free_path_along_best_axis_1e-16_ohm_m2": 13.8, "resistivity_times_mean_free_path_along_worst_axis_1e-16_ohm_m2": 22.5}, "structure": {"cell": {"a": 5.731, "b": 6.764, "c": 5.702, "beta": 118.66}, "sites": [["La", "2a", 0, 0, 0], ["Rh", "4h", 0, 0.2142, 0.5], ["As", "4i", 0.3907, 0, 0.7104]], "relaxed_in": "r²SCAN", "starting_structure": "a calculated one from the Alexandria database"}, "ground_state": {"method": "r²SCAN", "program": "dft", "energy_above_hull_meV_per_atom": 60, "magnetic_order": "none"}, "notes_on_the_results": {"notes": ["The plasma frequency is 4.43 eV at 10° from the normal to the ab plane, 3.54 along b and 3.40 at 10° from a, with a root mean square of 3.81. On their own k-mesh, these sums have 0.43 states per eV and atom at the Fermi level.", "The resistivity times λ is 13.8 × 10⁻¹⁶ Ω m² at 8° from the normal to the ab plane, 19.8 along b and 22.5 at 8° from a, with a harmonic mean of 17.9.", "The remaining notes are on the crystal's structure and ground state.", "The crystal lies 60 meV per atom above another structure of this formula, one from the Materials Project in space group P4/nmm."]}, "run_times": {"this_property": ["r²SCAN single point with band energies (5 atoms, 504 k-points, bands at 216 k-points): 17 s on 4 vCPUs (Intel Xeon).", "r²SCAN single point with band energies, 4 runs (5 atoms, 504 k-points): from 5 s (bands at 320 k-points) to 14 s (bands at 1,614 k-points) on 16 vCPUs, summing to 40 s.", "BoltzTraP2, band interpolation and Boltzmann transport, 3 runs (5 atoms, 5 bands): from 5 s (216 irreducible k-points) to 14 s (1,614 irreducible k-points) on 4 vCPUs (Intel Xeon), summing to 25 s.", "Together these used 13 vCPU-minutes."]}}